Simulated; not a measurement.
{"formula": "C10H24Cl2GeP2", "space_group": "C2/c", "property": "spin–orbit splittings at the band edges", "method": {"name": "r²SCAN with spin–orbit coupling", "program": "dft", "known_error": "In our tests on 11 semiconductors with no atom heavier than tellurium, r²SCAN's split-off energies were typically 5% under the measured ones (in Carrier and Wei, arXiv:cond-mat/0403409), while its gaps are usually too narrow, and its spin splittings have had only one test against measurement (Sakano et al., arXiv:1205.3005)."}, "notes": ["The bands, and so the gap, were made self-consistent with spin–orbit coupling, with no atom moved.", "The crystal has an inversion, which with time reversal keeps every level twofold, so no band's spins are split.", "Coordinates of k are in the reciprocal axes of the conventional cell.", "The remaining notes are on the crystal's structure and ground state.", "In a crystal of molecules, the gap in r²SCAN+rVV10 was typically 35 to 45% narrower than by G₀W₀ in our tests."], "structure": {"cell": {"a": 12.029, "b": 9.914, "c": 13.452, "beta": 114.04}, "sites": [["Ge", "4e", 0, 0.0073, 0.25], ["C", "8f", -0.001, 0.1818, 0.488], ["C", "8f", 0.0103, 0.348, 0.3101], ["C", "8f", 0.0164, 0.3105, 0.9567], ["C", "8f", 0.218, 0.2267, 0.2079], ["C", "8f", 0.2167, 0.3917, 0.8171], ["P", "8f", 0.0554, 0.1953, 0.1592], ["H", "8f", 0.0045, 0.2874, 0.6284], ["H", "8f", 0.0467, 0.3886, 0.5414], ["H", "8f", 0.0309, 0.4364, 0.17], ["H", "8f", 0.0522, 0.0989, 0.9969], ["H", "8f", 0.0943, 0.1511, 0.5185], ["H", "8f", 0.1073, 0.3488, 0.3642], ["H", "8f", 0.109, 0.3501, 0.9931], ["H", "8f", 0.1192, 0.3715, 0.7855], ["H", "8f", 0.2303, 0.3196, 0.1693], ["H", "8f", 0.2299, 0.4837, 0.7785], ["H", "8f", 0.2518, 0.0901, 0.0957], ["H", "8f", 0.2474, 0.2565, 0.7044], ["Cl", "8f", 0.2094, 0.0424, 0.4104]], "relaxed_in": "r²SCAN+rVV10", "starting_structure": "a measured one from the Crystallography Open Database"}, "values": {"r²SCAN_gap_without_the_coupling_eV": 4.17, "r²SCAN_gap_with_the_coupling_eV": 4.16, "valence_top_at": "near k = (0, 0.67, 0)", "conduction_bottom_at": "near k = (0.17, 0, 0.12)", "valence_spin_splitting_meV": 0, "valence_spin_splitting_coefficient_α_eV_Å": 0, "conduction_spin_splitting_meV": 0, "conduction_spin_splitting_coefficient_α_eV_Å": 0}, "ground_state": {"method": "r²SCAN+rVV10", "program": "dft", "energy_above_hull_meV_per_atom": 41, "magnetic_order": "none"}, "notes_on_the_results": {"notes": ["Without the coupling, neither edge is a threefold level that lies clear of the other bands, so no split-off energy is given."]}, "run_times": {"this_property": ["r²SCAN single point, 2 runs (78 atoms): 8 s (16 k-points) and 15 s (63 k-points) on 16 vCPUs (AMD EPYC).", "r²SCAN single point with band energies, 2 runs (78 atoms, 16 k-points): 11 s (bands at 15 k-points) and 20 s (bands at 52 k-points) on 16 vCPUs (AMD EPYC).", "r²SCAN+SOC single point with band energies (78 atoms, 16 k-points, with a search for the band edges over many further k-points): 39 s on 16 vCPUs (AMD EPYC).", "Together these used 25 vCPU-minutes."]}}